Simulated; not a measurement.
{"formula": "Na3Li(SO4)2·6H2O", "space_group": "R3c", "property": "relaxed structure and ground state", "method": {"name": "r²SCAN", "program": "VASP 6.6.1", "in_general": "The crystal is relaxed with density functional theory in VASP, a plane-wave PAW code, using r²SCAN, a meta-GGA functional, with spin. DFT starts from a learned potential's guess (PET-MAD or PET-OMat) where that lies near the starting structure, and from the starting structure too where the guess goes far. A few collinear magnetic orders are tried wherever a moment survives, and the relaxation keeps the starting symmetry unless such an order lowers it. All this is at 0 K, for perfectly ordered crystals, without zero-point energy, spin–orbit coupling, a Hubbard U or long-range dispersion forces. VASP gives the energies, forces and stresses, and our own optimiser moves the atoms and the cell, with the stress corrected for the finite cutoff."}, "structure": {"cell": {"a": 8.362, "c": 29.996}, "sites": [["Na", "18b", 0.0298, 0.2634, 0], ["Li", "6a", 0, 0, 0.2606], ["H", "18b", 0.0023, 0.3277, 0.8744], ["H", "18b", 0.0374, 0.4373, 0.4591], ["H", "18b", 0.0998, 0.3392, 0.4249], ["H", "18b", 0.1491, 0.4568, 0.2396], ["S", "6a", 0, 0, 0.1491], ["S", "6a", 0, 0, 0.3984], ["O", "6a", 0, 0, 0.1976], ["O", "6a", 0, 0, 0.4477], ["O", "18b", 0.0609, 0.1891, 0.3815], ["O", "18b", 0.1215, 0.4273, 0.208], ["O", "18b", 0.1442, 0.4276, 0.4498], ["O", "18b", 0.1846, 0.4865, 0.2984]], "relaxed_in": "r²SCAN", "starting_structure": "a calculated one from the Open Quantum Materials Database", "before_relaxation": {"space_group": "R3c", "cell": {"a": 8.251, "c": 29.656}, "sites": [["Na", "18b", 0.03, 0.2608, 0], ["Li", "6a", 0, 0, 0.2619], ["H", "18b", 0.0055, 0.3261, 0.8746], ["H", "18b", 0.0327, 0.4371, 0.4593], ["H", "18b", 0.0995, 0.3383, 0.4242], ["H", "18b", 0.1503, 0.4543, 0.2407], ["S", "6a", 0, 0, 0.1489], ["S", "6a", 0, 0, 0.3978], ["O", "6a", 0, 0, 0.198], ["O", "6a", 0, 0, 0.4479], ["O", "18b", 0.0655, 0.1936, 0.3806], ["O", "18b", 0.121, 0.4247, 0.2082], ["O", "18b", 0.1422, 0.4257, 0.4503], ["O", "18b", 0.1828, 0.4827, 0.2978]]}}, "values": {"volume_Å3_per_atom": 9.46, "density_g_per_cm3": 2.06, "formation_energy_eV_per_atom": -1.462, "cohesive_energy_eV_per_atom": 3.9, "band_gap_eV": 5.94, "least_direct_gap_eV": 5.94, "magnetic_order": "none"}, "notes_on_the_results": {"notes": ["Relaxed Na₃Li(SO₄)₂·6H₂O: space group R3c, 64 atoms in the primitive cell, 9.46 Å³ per atom, 2.06 g/cm³", "Neighbours: Na has 6 O at 2.34 to 2.61 Å [NaO₆ octahedron, uneven bonds, angles 78 to 104°]. Li has 4 O (1 at 1.89 and 3 at 1.95 Å) [LiO₄ tetrahedron]. H1, H2 and H4 have 1 O at 0.97 to 0.98 Å, and face 1 O at 1.78 to 1.93 Å (O–H···O 161 to 174°). H3 has 1 O at 0.98 Å, and faces 1 O at 1.72 Å (O–H···O 170°). S1 and S2 have 4 O at 1.45 to 1.49 Å. O1 has 1 S at 1.45 Å and 1 Li at 1.89 Å. O2 has 1 S at 1.48 Å and 3 Na at 2.61 Å. O3 and O6 have 1 S at 1.49 Å and 1 Na at 2.34 to 2.47 Å. O4 has 2 H at 0.97 and 0.98 Å (104° apart) and 2 Na at 2.35 and 2.36 Å (Na–O–Na 100°). O5 has 2 H at 0.98 Å (105° apart), 1 Li at 1.95 Å and 1 Na at 2.40 Å. The shortest Na–Na distance is 3.62 Å and Na–Li 3.74 Å.", "Formation energy: −1.462 eV per atom, from bcc Na (space group Im-3m), bcc Li (space group Im-3m), H₂ molecules, orthorhombic S₈ (space group Fddd) and O₂ molecules.", "Magnetism: no moments survive from a start with parallel spins.", "Band gap (r²SCAN): 5.94 eV, direct, at Γ."]}, "run_times": {"this_calculation": ["The learned potential PET-MAD, first guess at the structure, which DFT may not use (64 atoms): 16 s on 4 vCPUs (Intel Xeon).", "VASP, r²SCAN single point, 2 runs (64 atoms): 7.3 min (16 k-points, spin-polarised, light settings) and 14 min (36 k-points) on 16 vCPUs (AMD EPYC).", "The learned potential PET-OMat, finite-difference Hessian to precondition DFT's relaxation (64 atoms): 19 s on 4 vCPUs (Intel Xeon).", "VASP, r²SCAN relaxation (64 atoms, 16 k-points, 5 steps): 20 min on 16 vCPUs (AMD EPYC).", "VASP, r²SCAN single point with band energies, 2 runs (64 atoms, 25 k-points): 8.6 min (bands at 4 k-points) and 20 min (bands at 30 k-points) on 16 vCPUs (AMD EPYC).", "Together these used 19 vCPU-hours."]}}